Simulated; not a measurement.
{"formula": "BaGeF6", "space_group": "R-3m", "property": "relaxed structure and formation energy", "method": {"name": "r²SCAN", "program": "dft", "known_error": "On oxides and halides in our tests, it missed measured formation enthalpies by 0.07 eV per atom and volumes by 1% on average. Its competing phases and elements may have used one too. Put on one zero, their energies agreed within 0.13 meV per atom in nine of ten, but about one magnetic run in fifty ended in another state."}, "notes": ["A learned potential took the relaxation's first steps, and DFT finished it. No distortion of lower symmetry was looked for, except any that an order of spins or orbitals brings, so the crystal may be unstable against one.", "The hull is built from a list of measured and predicted phases of these elements, in the same method. Most of those were relaxed by a learned potential and then loosely by DFT, which in a few left the potential's cell as it was.", "The formation energy is relative to bcc Ba, diamond Ge and F₂ molecules.", "The gap of a halide in r²SCAN is typically 25 to 35% too narrow, by our tests."], "caution": "Some of these results are doubtful; see the notes after them.", "structure": {"cell": {"a": 7.341, "c": 7.107}, "sites": [["Ba", "3a", 0, 0, 0], ["Ge", "3b", 0, 0, 0.5], ["F", "18h", 0.1137, 0.8863, 0.6515]], "relaxed_in": "r²SCAN", "before_relaxation": {"source": "a measured one from the Crystallography Open Database", "space_group": "R-3m", "cell": {"a": 7.292, "c": 7.103}, "sites": [["Ba", "3a", 0, 0, 0], ["Ge", "3b", 0, 0, 0.5], ["F", "18h", 0.115, 0.885, 0.644]]}}, "values": {"formation_energy_eV_per_atom": -3.371, "energy_above_hull_meV_per_atom": 0, "cohesive_energy_eV_per_atom": 4.77, "band_gap_eV": 7.07, "gap_is_direct": true, "least_direct_gap_eV": 7.07, "density_g_per_cm3": 4.87, "volume_Å3_per_atom": 13.82, "magnetic_order": "none", "dimensions_of_bonding": 3, "is_polar": false, "nearest_neighbours_Å": {"Ge–F": 1.8, "Ba–F": 2.79}, "neighbours": {"Ba": "12 F (6 at 2.79 and 6 at 2.87 Å)", "Ge": "6 F at 1.80 Å [GeF₆ octahedron]", "F": "1 Ge at 1.80 Å and 2 Ba at 2.79 and 2.87 Å"}, "shortest_distances_of_other_pairs_Å": {"Ba–Ge": 3.55}, "lowest_mixture_of_other_formulas": [{"formula": "Ba2GeF8", "space_group": "C2/m", "share_of_atoms": 0.688, "formation_energy_eV_per_atom": -3.573, "structure_is_from": "Alexandria"}, {"formula": "GeF4", "space_group": "Cmce", "share_of_atoms": 0.312, "formation_energy_eV_per_atom": -2.532, "structure_is_from": "our own calculations"}], "energy_above_that_mixture_meV_per_atom": -123}, "measured": ["Measured at an unlisted temperature: a = 7.292 Å and c = 7.103 Å (Hoard and Vincent, Journal of the American Chemical Society, 1940; COD 1010206). Cells that old were often given in kX units, and so may be 0.2% too short. The relaxed volume is 1.4% larger. In the measured cell, the relaxed fractional coordinates put every atom within 0.06 Å of its measured place.", "Measured: density 4.56 g/cm³.", "Measured: volume 13.63 Å³/atom (diffraction)."], "notes_on_the_results": {"notes": ["Through its 12 F, Ba shares faces with 2 Ge, edges with 6 Ba, and corners with 6 Ge. Through its 6 F, Ge shares faces with 2 Ba, and corners with 6 Ba.", "The GeF₄ in the mixture lies 4 meV per atom below a measured form, which is in space group I-43m (COD 1530188).", "Another structure of this formula, one built by analogy with a form of BaSnF₆, in space group R-3, is level with the crystal, and has nearly the same volume.", "The relaxed crystal is itself among the listed phases, one from the Materials Project, and the Materials Project or the COD lists a sample in its space group.", "No moments survive from a start with parallel spins.", "The band gap is direct, at Γ."]}, "run_times": {"relaxation_and_ground_state": ["r²SCAN single point, 2 runs (8 atoms): 5 s (325 k-points) and 7 s (100 k-points, spin-polarised) on 4 vCPUs (AMD EPYC).", "r²SCAN relaxation (8 atoms, 100 k-points, 5 steps): 9 s on 4 vCPUs (AMD EPYC).", "r²SCAN single point with band energies, 2 runs (8 atoms, 100 k-points): 4 s (bands at 3 k-points) and 11 s (bands at 82 k-points) on 4 vCPUs (AMD EPYC).", "Together these used 2.4 vCPU-minutes."]}}